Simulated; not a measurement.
{"formula": "LaCrMnC2", "space_group": "I-4m2", "property": "magnetic moments under pressure", "method": {"name": "r²SCAN, from cells of slightly less and more volume with the shape and atoms relaxed, at 0 K", "program": "dft", "known_error": "In our tests of r²SCAN on three strongly magnetic metals, the net moment's fall with pressure was within 12% of the measured one in two of them, but three times too small in YFe₂, and in 29 crystals whose d ln m/d ln V was 1 or more, another meta-GGA found no magnetic order in half, and typically differed by a factor of two in the rest."}, "notes": ["The remaining notes are on the crystal's structure and ground state.", "r²SCAN puts the magnetic metals Cr, Fe and Co too low in energy beside many of their compounds, so one that has been made can seem unstable, most of all where that element is among its competing phases.", "r²SCAN can give a metal moments that are too large, or that the real one lacks, and can choose the wrong order."], "caution": "The crystal's structure or ground state is in some doubt; see the notes after the results.", "values": {"log_moment_slope_with_log_volume": 1.9, "hydrostatic_bulk_modulus_GPa": 131}, "structure": {"cell": {"a": 3.436, "c": 11.14}, "sites": [["La", "2a", 0, 0, 0], ["Cr", "2c", 0, 0.5, 0.25], ["Mn", "2d", 0, 0.5, 0.75], ["C", "4e", 0, 0, 0.3474]], "relaxed_in": "r²SCAN", "starting_structure": "a calculated one from the Alexandria database"}, "ground_state": {"method": "r²SCAN", "program": "dft", "energy_above_hull_meV_per_atom": 92, "magnetic_order": "ferrimagnetic"}, "notes_on_the_results": {"notes": ["With 2% less and more volume (steps of 0.02 in ln V), and the shape and atoms relaxed, in the same magnetic order, the pressure changes by +2.73 and −2.50 GPa, which is a bulk modulus of 131 GPa. Each 1% of volume changes a by 0.38% and c by 0.25%.", "The integral of the spin density's size, which is 0.84 μB per atom, changes by −3.89% when squeezed and by +3.72% when stretched, so d ln m/d ln V is 1.90. The net moment changes by −0.045 and +0.039 μB per formula unit.", "The remaining notes are on the crystal's structure and ground state.", "Against the structure on which the magnetic orders were first compared, the lowest one's relaxation strains the crystal by up to 1.6% and shifts atoms by up to 0.07 Å."]}, "run_times": {"this_property": ["r²SCAN relaxation in a fixed cell, 5 runs (5 atoms, 1,600 k-points, spin-polarised): from 10 s to 28 s (both of those: 3 steps) on 16 vCPUs, summing to 74 s."]}}